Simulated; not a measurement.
{"material": "amorphous Ge₂Sb₂Se₅", "nominal_atomic_percent": {"Ge": 22.22, "Sb": 22.22, "Se": 55.56}, "how_its_cells_were_made": "A learned potential (a NEP) cooled 6 melts of about 99 atoms (starting temperature 1200 K) at 0.7 K/ps, under 0.3 GPa, and another, PET-MAD, annealed them. VASP, in r²SCAN+rVV10 without spin, then relaxed each glass's atoms and volume at 0 K. The melts were cooled under a load, which was chosen to bring six trial glasses near their measured densities. So fast a quench leaves more disorder than a real glass has, and the composition may really crystallise or unmix.", "cell": "Number 3 of 6. One cell's values scatter about the glass's.", "atoms_in_the_cell": {"Ge": 22, "Sb": 22, "Se": 55}, "structure": {"method": "A learned potential's quench, last relaxed in r²SCAN+rVV10 by our DFT code.", "cubic_cell_side_angstrom": 14.266, "positions_angstrom": {"Ge": [[0.32, 8.11, 8.56], [12.13, 2.73, 5.88], [10.13, 11.78, 0.92], [7.61, 13.5, 10.68], [8.34, 10.49, 8.85], [11.5, 9.93, 7.76], [0.35, 10.36, 13.67], [0.13, 12.55, 2.18], [2.64, 5.37, 9.07], [7.52, 14.07, 14.25], [11.02, 8.47, 0.04], [9.14, 4.79, 1.29], [12.37, 12.77, 0.78], [9.3, 6.85, 8.48], [8.36, 1.28, 7.59], [6.22, 12.93, 6.41], [7.14, 6.3, 1.11], [10.8, 3.77, 9.06], [6.39, 8.06, 6.33], [3.91, 3.48, 12.04], [13.76, 13.14, 7.78], [5.07, 5.6, 14.1]], "Sb": [[11.61, 9.67, 10.45], [3.25, 2.61, 4.51], [0.57, 0.95, 2.2], [6.99, 8.21, 3.0], [1.32, 13.15, 10.49], [0.33, 7.7, 3.34], [1.94, 7.29, 12.07], [3.87, 10.89, 4.21], [4.06, 8.21, 3.01], [4.2, 1.06, 0.2], [7.03, 2.09, 3.36], [0.42, 0.27, 5.7], [7.15, 9.78, 14.02], [6.44, 4.2, 8.76], [2.98, 13.48, 6.68], [1.3, 5.57, 5.02], [11.96, 6.47, 4.02], [3.75, 7.34, 5.71], [11.82, 11.33, 4.52], [11.65, 5.1, 12.65], [5.37, 12.06, 11.05], [13.42, 1.67, 12.89]], "Se": [[9.28, 3.4, 3.23], [8.7, 13.41, 1.92], [9.11, 8.71, 10.37], [3.04, 0.47, 2.99], [9.65, 3.61, 13.57], [13.4, 0.12, 9.78], [12.76, 7.42, 10.18], [9.46, 12.42, 9.65], [4.55, 1.23, 11.87], [5.55, 12.77, 13.91], [12.54, 3.66, 10.67], [3.5, 7.39, 9.96], [6.03, 9.67, 11.72], [5.8, 4.88, 11.91], [9.27, 9.75, 6.79], [13.02, 8.62, 6.55], [6.62, 0.82, 9.15], [13.09, 11.97, 12.83], [1.84, 11.38, 0.97], [11.12, 6.25, 1.45], [4.72, 1.06, 6.0], [0.14, 11.26, 4.19], [3.37, 3.81, 0.13], [1.37, 0.65, 13.97], [8.77, 0.46, 12.35], [9.2, 11.09, 13.09], [8.01, 7.37, 13.42], [0.53, 5.65, 8.08], [12.0, 0.88, 0.68], [10.43, 1.44, 8.75], [6.74, 6.85, 8.49], [5.22, 3.97, 3.46], [8.47, 13.87, 5.95], [9.14, 4.99, 10.2], [6.06, 10.89, 8.55], [1.93, 3.96, 10.88], [1.58, 5.66, 2.39], [4.05, 4.19, 7.59], [0.74, 11.33, 8.73], [10.34, 9.75, 2.13], [11.46, 4.82, 7.09], [7.64, 6.56, 4.84], [13.65, 8.37, 0.21], [6.41, 11.35, 4.55], [3.05, 9.77, 6.41], [6.79, 2.04, 0.67], [11.47, 13.58, 3.53], [1.85, 9.88, 11.89], [7.7, 3.36, 6.61], [11.61, 12.3, 7.1], [3.8, 7.6, 13.92], [13.03, 4.14, 3.96], [3.04, 0.21, 9.04], [13.64, 4.01, 13.96], [0.21, 2.49, 6.89]]}}, "density": {"method": "The volume that VASP's r²SCAN+rVV10 gave after the learned potential's quench.", "known_error": "It was about 4% under the measured density in 32 chalcogenide glasses and films.", "g_per_cm3": 4.93}, "thermal_conductivity": {"method": "Calculated by the harmonic theory of Allen and Feldman, in r²SCAN+rVV10 without spin, by our plane-wave PAW DFT code. That relaxed the cell's atoms again at its volume, to 0.003 eV/Å, and found its force constants by perturbation theory, at 300 eV and Γ. They were interpolated to 4×4×4 wavevectors, with the long-ranged forces of the Born charges. A mode's diffusivity sums its couplings to the others by the heat flux, and we gave that sum's delta function a Gaussian's standard deviation of 0.36 meV, which is four spacings of the lower half of the modes. The modes have Bose–Einstein statistics, and the structure is frozen at every temperature. Anharmonicity, the long free paths of sound waves, any electrons' heat and a film's interfaces are left out.", "known_error": "It usually reads low, and it failed its check on changes. For about 35 chalcogenide glasses and films at room temperature, it gave a median of about 0.75 of the measured value, and 0.6 to 1.15 for eight in ten. Most bulk selenides read about 0.7, as did Ge₂Sb₂Te₅, the best-measured film, while one laboratory's films and two Te-rich glasses mostly read high. It followed the changes among bulk Ge–Ga–Se glasses, but among like tellurides it did worse than assuming none. Other temperatures are unchecked, and many such glasses soften or crystallise below 600 K.", "at_300_k_w_per_m_k": 0.163, "along_x_y_and_z_at_300_k_w_per_m_k": [0.162, 0.166, 0.162], "by_temperature_w_per_m_k": {"100 K": 0.147, "150 K": 0.156, "200 K": 0.16, "250 K": 0.162, "300 K": 0.163, "400 K": 0.165, "500 K": 0.165, "600 K": 0.165}}, "dielectric_response": {"method": "Perturbation theory in r²SCAN+rVV10 by our DFT code, on one shifted k-point, with the ions' part from the harmonic modes at Γ. One soft mode can dominate that part in a cell.", "known_error": "These weren't checked against measurements, and defect levels in a quenched cell's gap can inflate them. In 99 chalcogenide cells the electronic constant was a median 6% above that of a method in VASP, and the static one 9%. In this cell, the program warned that the k-points may be too few for this response.", "electronic_dielectric_constant": 9.99, "static_dielectric_constant": 17.9, "mean_born_charges_e": {"Ge": 2.31, "Sb": 2.21, "Se": -1.81}}, "run_times": ["r²SCAN+rVV10 relaxation, perturbation theory with a field and Allen–Feldman sums in our DFT code (99 atoms): 1,084 s on 16 vCPUs (AMD EPYC)."]}